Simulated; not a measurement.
{"material": "ErPt₂ on 6H-SiC(000-1)", "family": "contacts to silicon carbide", "design": {"semiconductor": "6H-SiC", "face": "(000-1)", "contact": "ErPt2"}, "name": "ErPt₂ on 6H-SiC(000-1)", "semiconductor": "6H-SiC", "semiconductor_face": "(000-1)", "contact": "ErPt2", "contact_structure": "relaxed from COD 1524291", "contact_space_group": "Fd-3m", "spin": "none, so any magnetic order is left out", "terminating_element": null, "segregated_element": null, "method": "Periodic cells of alternating semiconductor and contact, each with two interfaces and its own orientation of the contact, which takes the strain. The learned potential PET-MAD chose each cell's endings and arrangement. Our DFT code then relaxed all but the semiconductor's middle in r²SCAN (PAW, 480 eV). A barrier joins r²SCAN's Fermi level to the bulk's HSE06 band edges through the electrostatic potential in that middle, with spin–orbit coupling in the valence edge. It is the named face's, and the interface energy is the mean of that face's and the opposite one's. The interface energy is against the bulk semiconductor and the strained contact, whose strain energy is the learned potential's, at the chemical potentials given, which are in the middle of any range that is left free, and against the pure element for any added atoms. That with no reservoir has each cell at the potentials that favour it least, of those that the two crystals allow. A relaxation has settled once its forces are under 0.12 eV/Å and the next step promises under 0.03 eV, or once they are under 0.35 eV/Å and two steps have gained under 0.03 eV.", "check_against_measurements": {"summary": "This method failed its comparison with measurements on such contacts. Against 8 published barriers of cleanly laid or reacted contacts on bare 6H-SiC, it was 0.39 eV off (root mean square), and 0.18 eV too high on average. Seven more, on oxygen-covered 3C-SiC, were 0.71 eV too low. Over all 15, the difference between two contacts was 0.51 eV off, which is worse than the 0.41 eV of predicting none, and had the right sign in only 12 of 23 pairs that differ by 0.2 eV or more. Most compounds, and interface energies, are unchecked. The calculated gaps are 0.11 to 0.14 eV under the measured ones in Hara's thesis (Kyoto University). So these values are this method's, and aren't known to be a real contact's.", "properties": {}}, "known_limit": "Where our DFT code holds a lanthanide's 4f shell in the core, it uses pslibrary's PAW files with an added f projector. That projector was set by agreement with VASP, so a repeat in VASP isn't wholly independent.", "notes": ["with one cell, the barrier is that of the arrangement found, and another search could give a different one", "on this polar face the barrier is rough, as the potential's slope in the semiconductor's middle is followed in a straight line to the face", "the 4f electrons of Er are held in the core, as for a trivalent atom", "every interface is clean and at 0 K; the search lets the outer 3 to 4 Å of each crystal mix, which for a reactive metal can take up most or all of the contact, as that may be only 11 Å thick", "the search is short and can miss the lowest arrangement, and the barriers have no image lowering or band bending", "the k-mesh is shifted to leave out the zone's centre, so states at a band's very edge aren't sampled; a negative barrier means that the Fermi level lies in the band, and its size is rough", "VASP supplied the band edges' small steps from the k-mesh to the true extrema, and the spin–orbit shift", "the learned potential was given Y in place of Er", "the search could add or remove outer atoms, so the element that meets the contact needn't be the one that usually ends this face"], "electron_barrier_eV": 0.4, "hole_barrier_eV": 2.51, "hse06_band_gap_eV": 2.91, "interface_energy_J_per_m2": 1.06, "interface_energy_with_no_reservoir_J_per_m2": 2.3, "values_are": "means over the cells", "cells_without_a_result": 0, "barrier_standard_error_eV": 0.27, "barrier_standard_error_is": "from the 0.27 eV by which such a contact's cells usually scatter", "chemical_potentials_against_the_elements_eV": {"Si": -0.36, "C": -0.36, "Er": -1.82, "Pt": -0.91}, "cells": [{"contact_face": "(111)", "contact_strains_percent": [-0.8, -0.8], "area_angstrom2": 24.6, "formula": "C24Er5Pt13Si27", "electron_barrier_eV": 0.4, "hole_barrier_eV": 2.51, "interface_energy_J_per_m2": 1.06, "rough_electron_barrier_at_the_opposite_face_eV": 1.35, "k_mesh": [6, 6, 1], "largest_force_eV_per_angstrom": 0.087, "relaxation_settled": true, "thickest_mixed_layer_angstrom": 0.0, "contact_atoms": 18, "contact_atoms_over_3.6_angstrom_from_the_semiconductors": 12, "structure_from_the_learned_potential": {"lattice_angstrom": [[4.615, 2.664, 0.0], [-4.615, 2.664, 0.0], [1.552, 0.875, 35.351]], "species": ["Er", "Pt", "Er", "Pt", "Pt", "Pt", "Si", "Si", "Si", "C", "C", "C", "Si", "Si", "Si", "C", "C", "C", "Si", "Si", "Si", "C", "C", "C", "Si", "Si", "Si", "C", "C", "C", "Si", "Si", "Si", "C", "C", "C", "Si", "Si", "Si", "C", "C", "C", "Si", "Si", "Si", "C", "C", "C", "Si", "Si", "Si", "C", "C", "C", "Si", "Si", "Si", "Pt", "Pt", "Er", "Pt", "Pt", "Pt", "Er", "Pt", "Er", "Pt", "Pt", "Pt"], "cartesian_positions_angstrom": [[1.534, 0.901, -15.52], [-0.002, 3.563, -14.973], [3.072, 3.56, -13.995], [-1.538, 3.705, -12.698], [0.637, 2.158, -12.697], [-3.726, 2.151, -12.693], [-3.111, 1.822, -10.415], [-1.557, 4.391, -10.415], [0.057, 1.788, -10.414], [3.077, 3.556, -9.874], [0.001, 3.556, -9.737], [-3.076, 3.555, -9.69], [3.076, 3.555, -7.919], [0.0, 3.554, -7.862], [-3.077, 3.554, -7.837], [1.547, 2.675, -7.249], [4.602, 2.669, -7.247], [-1.535, 2.654, -7.248], [-1.535, 2.658, -5.353], [-0.007, 0.003, -5.353], [1.544, 2.67, -5.353], [1.539, 0.888, -4.724], [-1.538, 0.889, -4.711], [0.001, 3.553, -4.72], [1.538, 0.888, -2.831], [-1.538, 0.888, -2.831], [0.0, 3.553, -2.831], [0.0, 1.776, -2.204], [1.538, 4.441, -2.204], [-1.538, 4.441, -2.204], [0.0, 1.776, -0.317], [1.538, 4.441, -0.317], [-1.538, 4.441, -0.317], [-1.538, 2.664, 0.307], [0.0, 0.0, 0.307], [1.538, 2.664, 0.307], [-1.538, 2.664, 2.2], [0.0, 0.0, 2.2], [1.538, 2.664, 2.2], [0.0, 1.776, 2.831], [1.538, 4.441, 2.831], [-1.538, 4.441, 2.831], [-0.0, 1.774, 4.709], [1.538, 4.439, 4.71], [-1.538, 4.439, 4.709], [1.538, 0.888, 5.349], [-1.537, 0.886, 5.348], [-0.001, 3.55, 5.35], [1.536, 0.887, 7.222], [-1.537, 0.884, 7.222], [-0.003, 3.548, 7.225], [-1.543, 2.66, 7.859], [1.539, 2.664, 7.86], [-4.614, 2.659, 7.862], [-1.686, 2.581, 9.716], [1.561, 2.818, 9.718], [-4.481, 2.593, 9.722], [0.002, 1.789, 11.158], [3.085, 1.768, 11.206], [-3.077, 1.774, 12.112], [1.546, 1.711, 13.722], [-0.831, 0.471, 13.732], [-0.717, 3.15, 13.737], [-3.07, 1.778, 15.388], [0.012, 1.774, 15.941], [-1.53, 4.441, 16.522], [0.786, 3.102, 18.162], [-3.853, 3.108, 18.169], [-1.528, 1.793, 18.16]]}, "structure_relaxed_in_r2scan": {"lattice_angstrom": [[4.615, 2.664, 0.0], [-4.615, 2.664, 0.0], [1.547, 0.9, 35.16]], "species": ["Er", "Pt", "Er", "Pt", "Pt", "Pt", "Si", "Si", "Si", "C", "C", "C", "Si", "Si", "Si", "C", "C", "C", "Si", "Si", "Si", "C", "C", "C", "Si", "Si", "Si", "C", "C", "C", "Si", "Si", "Si", "C", "C", "C", "Si", "Si", "Si", "C", "C", "C", "Si", "Si", "Si", "C", "C", "C", "Si", "Si", "Si", "C", "C", "C", "Si", "Si", "Si", "Pt", "Pt", "Er", "Pt", "Pt", "Pt", "Er", "Pt", "Er", "Pt", "Pt", "Pt"], "cartesian_positions_angstrom": [[1.544, 0.872, -15.508], [-0.007, 3.552, -14.914], [3.082, 3.554, -14.002], [-1.548, 3.726, -12.692], [0.628, 2.127, -12.698], [-3.695, 2.14, -12.697], [-3.099, 1.823, -10.415], [-1.567, 4.405, -10.414], [0.048, 1.78, -10.413], [3.077, 3.557, -9.856], [-0.001, 3.557, -9.758], [-3.078, 3.556, -9.684], [3.076, 3.555, -7.91], [-0.001, 3.556, -7.87], [-3.077, 3.555, -7.839], [1.544, 2.676, -7.243], [4.604, 2.668, -7.242], [-1.534, 2.657, -7.242], [-1.536, 2.66, -5.352], [-0.007, 0.002, -5.352], [1.541, 2.671, -5.352], [1.538, 0.889, -4.72], [-1.539, 0.889, -4.71], [-0.0, 3.554, -4.716], [1.538, 0.888, -2.831], [-1.538, 0.888, -2.831], [0.0, 3.553, -2.831], [0.0, 1.776, -2.204], [1.538, 4.441, -2.204], [-1.538, 4.441, -2.204], [0.0, 1.776, -0.317], [1.538, 4.441, -0.317], [-1.538, 4.441, -0.317], [-1.538, 2.664, 0.307], [0.0, 0.0, 0.307], [1.538, 2.664, 0.307], [-1.538, 2.664, 2.2], [0.0, 0.0, 2.2], [1.538, 2.664, 2.2], [0.0, 1.776, 2.831], [1.538, 4.441, 2.831], [-1.538, 4.441, 2.831], [-0.0, 1.775, 4.715], [1.538, 4.438, 4.716], [-1.538, 4.439, 4.714], [1.538, 0.887, 5.344], [-1.537, 0.885, 5.35], [-0.001, 3.55, 5.353], [1.539, 0.891, 7.225], [-1.534, 0.885, 7.236], [-0.003, 3.55, 7.24], [-1.544, 2.662, 7.861], [1.539, 2.663, 7.867], [-4.608, 2.666, 7.863], [-1.732, 2.615, 9.73], [1.56, 2.778, 9.745], [-4.436, 2.63, 9.734], [-0.03, 1.816, 11.174], [3.122, 1.792, 11.188], [-3.078, 1.777, 12.126], [1.553, 1.652, 13.653], [-0.889, 0.505, 13.672], [-0.667, 3.199, 13.674], [-3.067, 1.777, 15.353], [0.012, 1.797, 15.83], [-1.543, 4.442, 16.415], [0.898, 3.014, 18.069], [-3.962, 3.024, 18.025], [-1.525, 1.906, 18.048]]}}], "notes_on_the_results": {"notes": ["the search could add or remove atoms at the chemical potentials given, as if from a reservoir, and the interface energy includes what that gained; had the two crystals been their only source, with pure elements left over, the same cells would give 2.30 J/m², or less if those elements reacted in turn"]}, "run_times": ["structure search with the learned potential PET-MAD (69 atoms): 451 s on 16 vCPUs (AMD EPYC).", "r²SCAN relaxation in our DFT code (69 atoms): 86 s on 16 vCPUs (AMD EPYC).", "r²SCAN single point in our DFT code (69 atoms): 123 s on 16 vCPUs (AMD EPYC)."]}